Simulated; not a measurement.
{"formula": "AuAlSn", "space_group": "P4/nmm", "property": "electric field gradients and quadrupole couplings", "method": {"name": "r²SCAN", "program": "dft", "known_error": "These runs use's own PAW data, which differ from the ground state's."}, "notes": ["The gradients are for atoms at rest. Vzz is the tensor's principal value of largest size. A coupling is the size of eQVzz/h, for the isotope's tabulated quadrupole moment Q (Stone, IAEA, INDC(NDS)-0833, 2021).", "Spin–orbit coupling is left out, which can move the gradients at and beside Au and Sn. In our tests it moved some heavy elements' by next to nothing, and Bi's in Bi₂Se₃ by over half.", "The remaining notes are on the crystal's structure and ground state.", "r²SCAN puts grey tin, the reference for Sn, about 0.1 eV per atom too far below white tin, the metal (against the real difference in Mehl et al., arXiv:2010.07168). So a metal's formation energy can be about 0.1 eV too high for each Sn atom, as our fit to measured intermetallics also finds, with a wide scatter. That changes its energy above the hull only where elemental Sn is a competing phase."], "caution": "Some of these results are doubtful; see the notes after them.", "structure": {"origin_choice": 2, "cell": {"a": 4.513, "c": 6.317}, "sites": [["Au", "2c", 0.25, 0.25, 0.2065], ["Al", "2a", 0.75, 0.25, 0], ["Sn", "2b", 0.75, 0.25, 0.5]], "relaxed_in": "r²SCAN", "starting_structure": "a calculated one from the Alexandria database"}, "values": {"sites": {"Au": {"Vzz_1e21_V_per_m2": 3.69, "asymmetry": 0.0, "Vzz_axis": "along c", "isotope": "197Au", "quadrupole_coupling_size_MHz": 48.8, "highest_NQR_line_MHz": 24.4}, "Al": {"Vzz_1e21_V_per_m2": 1.2, "asymmetry": 0.0, "isotope": "27Al", "quadrupole_coupling_size_MHz": 4.26, "highest_NQR_line_MHz": 1.28}, "Sn": {"Vzz_1e21_V_per_m2": -4.6, "asymmetry": 0.0}}}, "ground_state": {"method": "r²SCAN", "program": "dft", "energy_above_hull_meV_per_atom": 56, "magnetic_order": "none"}, "notes_on_the_results": {"notes": ["By Löwdin's projections in the DFT code, Au's d orbitals hold 9.54 electrons, and dxy + dx²−y² − (dxz + dyz)/2 − dz² is −0.01, with z along the axis of Vzz. These counts move charge from anions to cations, so they compare only between sites with like neighbours, and to about 0.03 electron. A positive imbalance makes Vzz more positive, but uneven p orbitals, which aren't counted, often outweigh it.", "The gradient at Au is less sure than the known error says. Those of linear gold(I) were 11 to 38% too small, and those of square-planar gold(III) up to 1.9 mm/s off, most of all where the measured one is near zero.", "At Al and Sn, a coarser mesh of k-points may change the gradient by up to a quarter, or by 0.04 × 10²¹ V/m² where it is small."]}, "run_times": {"this_property": ["r²SCAN single point with electric field gradients (6 atoms, 2,916 k-points): 51 s on 4 vCPUs (Intel Xeon).", "r²SCAN single point with electric field gradients on a coarser k-mesh as a check (6 atoms, 1,372 k-points): 15 s on 4 vCPUs (Intel Xeon).", "r²SCAN single point (6 atoms, 640 k-points): 10 s on 4 vCPUs (AMD EPYC).", "Together these used 5.1 vCPU-minutes."]}}